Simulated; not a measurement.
{"material": "amorphous SiO₂/largely crystalline HfO₂ with an oxide layer of Hg", "family": "dipole layers between amorphous silica and largely crystalline hafnia", "design": {"dopant": "Hg", "codopant": null, "share": 50}, "added_cations_1e14_per_cm2": {"Hg": 7.26}, "method": "Learned potentials made this structure. NEP89 quenched the two films, and PET-MAD relaxed them, and then, with every mass set to 25 u, melted the middle of the stack at 5000 K, held it at 3200 K for 4.5 ps, cooled it to 1400 K in 9 ps and then to 100 K, and relaxed it. r²SCAN at 500 eV (PAW, Γ point, dipole correction) then relaxed it for up to 12 steps, towards 0.12 eV/Å. Atoms tagged 0 stayed where the potentials put them, and those tagged 2 moved as one body. The undoped stacks' and crystalline oxides' values were calculated beforehand in the DFT code, with the same PAW files. A threshold shift is the vacuum step of a blank, which is the same stack with a layer of HfO₂, less this stack's.", "check_against_measurements": "This method missed its check: for six elements, differences between mean shifts were 0.32 V off, where 0.25 was allowed and predicting no change gives 0.44. That supports a large change's direction, and not its size. The other quantities are unchecked. No measured shift was compared for Hg.", "limits": "There is no silicon channel, gate metal or fixed charge, and the layer was put at the interface by hand. The potentials have no explicit long-range electrostatics. PET-MAD's energies favour large dipoles more than r²SCAN's do, so it probably exaggerates differences between layers. The slab's free faces can set its gap. The melt's height is fixed by an assumed volume for each oxide, which the added thickness mostly repeats.", "note": "This is one small glass. Its step scatters from glass to glass by 0.6 to 1.2 V, depending on the layer, so only the mean of many is a prediction. A state's shares are as the DFT code divides it among the atoms, and another division would give other shares.", "zero_of_the_shifts": "The blank only adds HfO₂ to HfO₂, which should shift nothing, yet its vacuum step lies 0.26 ± 0.05 V from that of the stack with no layer, for an unknown cause. So the zero of these shifts is unsure by about that much, and those from the blank were mostly more negative than the measured ones.", "left_out_of_the_mean_because": "the gap was under 0.2 eV", "r2SCAN": {"vacuum_step_hafnia_less_silica_eV": -0.371, "slab_gap_eV": 0.033, "highest_filled_state_shares": {"O": 0.79, "Si": 0.0, "Hf": 0.03, "Hg": 0.18}, "lowest_empty_state_shares": {"O": 0.69, "Si": 0.0, "Hf": 0.03, "Hg": 0.28}, "threshold_shift_V": -0.968, "largest_force_left_eV_per_angstrom": 0.636, "dopants": {"Hg": {"effective_coordination_number": 3.42, "oxygen_bond_angstrom": 2.236, "share_of_its_oxygens_on_Si": 0.4, "share_of_its_oxygens_on_Hf": 0.64}}, "Si_O_Si_bridges": 45, "oxygens_on_one_Si": 6, "O_O_bonds": 0}, "structure_from_the_learned_potentials": {"cell_angstrom": [10.5, 10.5, 29.0], "elements": "O Si O O O O Si O O O Si O O O Si O O Si O Si O Si O O O Si O Si Si O Si Si O O O O Si O O O O O Si O O O O O Si Si Si Si O O O O O O O O Si O O Si Si Si O O Si O Si O Hf O O O Hf Hf Hf O O O Hf Hf O O O Hf Hf O O Hf O O O O Hf O O Hf Hf Hf O O O O O O Hf O Hf O O O O O Hf O Hf Hf O Hf O Hf O O O O O O Hf O Hf O O O O O Hf Hf O O O O O Hg O O O Hg Hg Hg O O Hg Hg Hg O Hg O", "tags": "1010111101100101101110101000101111011100001000010010101001000001011011002222222111221221121211111221122211222111212121212121212122112212121112111111111111111111", "positions_angstrom": [[6.254, 2.776, 13.482], [9.276, 6.598, 8.748], [0.293, 3.009, 11.143], [2.996, 5.014, 5.031], [7.638, 2.305, 11.145], [1.715, 9.142, 19.682], [9.604, 3.292, 14.541], [1.038, 10.255, 9.792], [1.563, 6.036, 6.762], [8.891, 6.496, 10.323], [0.887, 2.172, 12.411], [9.256, 2.443, 7.315], [2.486, 1.594, 8.755], [0.412, 0.605, 12.159], [8.118, 1.306, 7.204], [8.898, 0.068, 10.463], [2.598, 3.974, 10.236], [5.619, 5.34, 8.302], [3.337, 0.265, 11.075], [2.576, 0.232, 9.646], [8.691, 3.514, 13.217], [3.418, 9.474, 7.285], [4.197, 4.693, 12.165], [8.483, 7.932, 8.229], [4.976, 0.587, 13.022], [4.455, 5.193, 5.734], [5.246, 6.572, 5.371], [1.819, 4.564, 6.098], [5.544, 1.531, 14.233], [4.248, 5.209, 7.391], [4.806, 0.854, 11.436], [0.984, 4.112, 10.154], [4.243, 2.103, 15.098], [9.935, 6.6, 12.962], [0.328, 7.123, 8.694], [5.449, 7.029, 11.778], [10.405, 10.078, 10.949], [2.494, 2.532, 12.424], [0.644, 3.569, 8.602], [4.739, 2.2, 7.448], [10.146, 8.079, 6.32], [4.772, 8.794, 6.709], [10.132, 6.808, 11.385], [6.522, 4.073, 7.782], [7.016, 1.912, 6.17], [3.622, 9.763, 8.887], [6.17, 6.789, 7.829], [6.133, 0.254, 10.685], [5.922, 2.996, 6.692], [5.887, 7.631, 6.456], [7.539, 0.978, 10.212], [8.675, 8.676, 6.804], [10.416, 8.475, 11.28], [8.685, 10.321, 6.852], [0.65, 5.593, 10.805], [0.257, 4.085, 5.995], [2.465, 3.141, 6.619], [9.639, 3.794, 18.217], [2.119, 8.528, 7.138], [7.323, 1.287, 8.619], [10.026, 3.853, 7.448], [3.101, 0.407, 6.552], [5.366, 3.873, 5.432], [5.463, 5.473, 11.451], [0.922, 7.451, 7.201], [7.345, 3.303, 12.399], [6.833, 4.738, 11.892], [9.201, 5.213, 7.849], [3.476, 3.416, 11.47], [5.331, 5.271, 9.851], [3.167, 1.871, 7.3], [7.318, 8.254, 5.966], [9.787, 2.274, 22.44], [8.432, 9.277, 23.9], [3.182, 5.773, 23.91], [8.432, 5.773, 23.902], [9.8, 5.772, 22.433], [7.131, 4.021, 23.539], [9.8, 9.274, 22.431], [9.258, 5.751, 20.294], [7.162, 9.346, 19.569], [9.019, 2.162, 15.527], [1.885, 7.523, 23.54], [7.137, 7.524, 23.531], [1.854, 2.149, 20.131], [8.374, 0.537, 21.95], [5.982, 2.275, 23.968], [8.196, 0.597, 16.35], [8.45, 7.658, 19.78], [3.124, 4.016, 21.959], [8.96, 9.461, 15.648], [1.877, 0.525, 23.547], [7.046, 1.038, 17.966], [4.156, 9.23, 20.366], [6.835, 6.764, 19.165], [1.599, 0.587, 18.044], [5.67, 2.375, 18.854], [0.73, 2.274, 23.969], [5.653, 4.021, 22.155], [8.418, 3.913, 19.821], [2.946, 3.977, 19.778], [4.548, 5.774, 22.437], [0.404, 4.021, 22.157], [5.992, 5.779, 23.96], [3.926, 6.896, 18.046], [9.667, 2.221, 20.245], [3.136, 7.526, 21.956], [5.652, 0.528, 22.155], [4.536, 2.275, 22.446], [1.833, 5.645, 20.094], [2.933, 0.345, 19.743], [4.381, 5.707, 20.28], [5.993, 9.272, 23.961], [6.507, 0.7, 15.182], [5.663, 7.525, 22.143], [1.477, 7.276, 18.09], [7.13, 0.526, 23.539], [7.145, 2.198, 20.245], [4.547, 9.275, 22.439], [0.479, 9.198, 17.991], [3.173, 2.276, 23.928], [2.841, 7.329, 19.784], [8.374, 4.014, 21.951], [0.538, 2.207, 18.62], [0.74, 5.777, 23.964], [9.439, 7.894, 18.103], [3.181, 9.276, 23.911], [4.389, 2.415, 20.413], [0.404, 0.528, 22.156], [3.123, 0.537, 21.961], [5.493, 5.654, 18.319], [9.71, 4.7, 15.339], [1.879, 4.021, 23.546], [8.424, 2.275, 23.919], [2.668, 5.813, 15.55], [0.414, 7.524, 22.147], [9.551, 0.505, 18.056], [8.387, 7.526, 21.946], [8.27, 0.519, 19.756], [2.792, 7.605, 16.389], [9.544, 9.412, 20.345], [0.74, 9.271, 23.963], [4.377, 3.894, 18.25], [1.773, 3.654, 18.069], [6.893, 4.092, 18.56], [0.305, 5.554, 17.974], [4.31, 0.974, 18.396], [4.696, 2.431, 11.028], [0.476, 2.695, 13.882], [3.461, 4.018, 15.478], [7.325, 9.012, 12.755], [4.591, 7.784, 13.407], [3.657, 9.216, 17.458], [3.816, 8.63, 14.953], [7.852, 5.287, 15.902], [3.59, 0.378, 16.227], [5.512, 9.174, 18.392], [1.202, 8.841, 16.163], [9.6, 8.066, 14.361], [6.024, 5.828, 16.363]]}, "structure_after_r2SCAN": {"cell_angstrom": [10.5, 10.5, 29.0], "elements": "O Si O O O O Si O O O Si O O O Si O O Si O Si O Si O O O Si O Si Si O Si Si O O O O Si O O O O O Si O O O O O Si Si Si Si O O O O O O O O Si O O Si Si Si O O Si O Si O Hf O O O Hf Hf Hf O O O Hf Hf O O O Hf Hf O O Hf O O O O Hf O O Hf Hf Hf O O O O O O Hf O Hf O O O O O Hf O Hf Hf O Hf O Hf O O O O O O Hf O Hf O O O O O Hf Hf O O O O O Hg O O O Hg Hg Hg O O Hg Hg Hg O Hg O", "tags": "1010111101100101101110101000101111011100001000010010101001000001011011002222222111221221121211111221122211222111212121212121212122112212121112111111111111111111", "positions_angstrom": [[6.089, 2.586, 13.441], [9.276, 6.598, 8.748], [0.327, 2.992, 11.149], [2.996, 5.014, 5.031], [7.561, 2.07, 11.172], [1.619, 8.222, 19.491], [9.594, 2.748, 14.593], [1.0, 10.186, 9.706], [1.563, 6.036, 6.762], [8.919, 6.449, 10.322], [0.907, 2.075, 12.365], [9.256, 2.443, 7.315], [2.486, 1.594, 8.755], [0.392, 0.532, 12.069], [8.118, 1.306, 7.204], [8.872, -0.093, 10.388], [2.646, 3.891, 10.207], [5.619, 5.34, 8.302], [3.256, 0.165, 11.062], [2.527, 0.205, 9.615], [8.616, 2.973, 13.313], [3.418, 9.474, 7.285], [4.271, 4.512, 12.135], [8.483, 7.932, 8.229], [4.987, 0.317, 12.9], [4.455, 5.193, 5.734], [5.246, 6.572, 5.371], [1.819, 4.564, 6.098], [5.475, 1.258, 14.146], [4.248, 5.209, 7.391], [4.783, 0.662, 11.334], [1.034, 4.067, 10.137], [4.19, 1.654, 15.078], [10.07, 6.354, 12.883], [0.328, 7.123, 8.694], [5.542, 6.817, 12.072], [10.392, 9.979, 10.89], [2.522, 2.415, 12.374], [0.644, 3.569, 8.602], [4.739, 2.2, 7.448], [10.146, 8.079, 6.32], [4.772, 8.794, 6.709], [10.207, 6.719, 11.34], [6.522, 4.073, 7.782], [7.016, 1.912, 6.17], [3.622, 9.763, 8.887], [6.17, 6.789, 7.829], [6.087, 0.036, 10.553], [5.922, 2.996, 6.692], [5.887, 7.631, 6.456], [7.501, 0.806, 10.171], [8.675, 8.676, 6.804], [10.456, 8.388, 11.273], [8.685, 10.321, 6.852], [0.74, 5.569, 10.707], [0.257, 4.085, 5.995], [2.465, 3.141, 6.619], [9.322, 2.803, 18.003], [2.119, 8.528, 7.138], [7.323, 1.287, 8.619], [10.026, 3.853, 7.448], [3.101, 0.407, 6.552], [5.366, 3.873, 5.432], [5.56, 5.316, 11.508], [0.922, 7.451, 7.201], [7.291, 3.034, 12.438], [6.914, 4.518, 11.92], [9.201, 5.213, 7.849], [3.521, 3.271, 11.41], [5.415, 5.296, 9.882], [3.167, 1.871, 7.3], [7.318, 8.254, 5.966], [9.597, 1.267, 22.181], [8.242, 8.271, 23.642], [2.991, 4.767, 23.652], [8.242, 4.766, 23.643], [9.61, 4.766, 22.175], [6.94, 3.014, 23.281], [9.61, 8.268, 22.173], [8.969, 4.743, 20.038], [6.935, 8.369, 19.436], [9.265, 1.427, 15.46], [1.695, 6.516, 23.282], [6.947, 6.517, 23.273], [1.609, 1.274, 19.84], [8.183, -0.469, 21.692], [5.792, 1.269, 23.71], [8.077, -0.037, 16.18], [8.161, 6.616, 19.564], [2.934, 3.009, 21.701], [8.356, 8.636, 15.676], [1.687, -0.481, 23.289], [6.822, 0.085, 17.751], [4.03, 8.298, 20.016], [6.552, 5.833, 18.805], [1.37, -0.388, 17.89], [5.376, 1.39, 18.556], [0.54, 1.267, 23.711], [5.462, 3.014, 21.897], [8.106, 2.913, 19.594], [2.656, 3.087, 19.591], [4.358, 4.767, 22.179], [0.214, 3.014, 21.898], [5.802, 4.772, 23.701], [3.614, 5.989, 17.815], [9.418, 1.23, 20.001], [2.946, 6.519, 21.697], [5.461, -0.479, 21.897], [4.345, 1.268, 22.188], [1.559, 4.734, 19.876], [2.788, -0.501, 19.514], [4.138, 4.723, 20.021], [5.803, 8.265, 23.703], [6.535, 0.438, 14.989], [5.472, 6.518, 21.885], [1.264, 6.449, 17.885], [6.94, -0.48, 23.28], [6.851, 1.216, 19.993], [4.357, 8.269, 22.181], [0.156, 8.294, 18.05], [2.983, 1.27, 23.67], [2.638, 6.376, 19.586], [8.184, 3.008, 21.693], [0.255, 1.274, 18.38], [0.55, 4.77, 23.706], [9.26, 6.648, 17.883], [2.991, 8.27, 23.653], [4.126, 1.258, 20.117], [0.214, -0.479, 21.898], [2.932, -0.469, 21.702], [5.151, 4.685, 18.054], [9.502, 4.14, 15.44], [1.689, 3.014, 23.288], [8.234, 1.269, 23.661], [2.443, 5.278, 15.102], [0.224, 6.518, 21.888], [9.335, -0.377, 17.889], [8.197, 6.519, 21.688], [8.003, -0.427, 19.546], [2.435, 6.897, 16.16], [9.4, 8.368, 19.959], [0.55, 8.264, 23.704], [4.029, 2.914, 18.048], [1.37, 2.911, 17.851], [6.561, 3.128, 18.335], [-0.015, 4.69, 17.803], [4.022, -0.026, 17.955], [4.702, 2.25, 10.944], [0.54, 2.498, 13.88], [3.309, 3.509, 15.201], [7.365, 8.662, 12.687], [4.074, 7.545, 13.258], [4.104, 8.076, 16.521], [2.68, 8.305, 14.385], [7.539, 4.525, 15.814], [3.303, -0.411, 15.788], [5.431, 8.168, 18.07], [0.698, 8.042, 16.087], [9.507, 7.58, 14.399], [5.6, 4.805, 16.079]]}, "run_times": ["melt and quench of 2 cells with the learned potential PET-MAD, 64 runs (160 atoms): 2,447 to 7,797 s each on 4 vCPUs (AMD EPYC, Intel Xeon).", "r²SCAN relaxation, 121 runs (160 atoms): 114 to 1,939 s each on 16 vCPUs (AMD EPYC, Intel Xeon).", "HSE06 single point, 3 runs (160 atoms): 553 to 1,151 s each on 16 vCPUs (AMD EPYC, Intel Xeon)."]}